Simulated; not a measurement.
{"formula": "RbMnF4·H2O", "space_group": "C2/c", "property": "band gap", "method": {"name": "HSE06, without phonons or spin–orbit coupling", "program": "dft", "known_error": "In our tests on 44 magnetic insulators of 3d metals, HSE06 missed the measured gap, mostly an edge of absorption, by 0.7 eV on average, and was usually too wide."}, "notes": ["Excitations within a partly filled d shell can absorb light far below this gap.", "Coordinates of k are in the reciprocal axes of the conventional cell.", "The remaining notes are on the crystal's structure and ground state.", "r²SCAN+U can choose the wrong magnetic order, or give one to a crystal that really has none."], "values": {"band_gap_eV": 3.8, "gap_type": "direct", "valence_top_at": "zone-boundary point k = (1, 0, 0)", "conduction_bottom_at": "zone-boundary point k = (1, 0, 0)", "least_direct_gap_eV": 3.8, "sizes_of_the_largest_moments_within_atomic_spheres_μB": {"Mn": 3.29}}, "measured": ["Measured on RbMnF4(H2O) (phase not stated): ordered moment 3.46 μB (powder, for Mn, neutron diffraction)."], "structure": {"cell": {"a": 13.771, "b": 6.502, "c": 10.484, "beta": 103.27}, "sites": [["Rb", "8f", 0.0787, 0.2409, 0.4355], ["Mn", "4c", 0.25, 0.25, 0], ["Mn", "4e", 0, 0.7459, 0.25], ["O", "8f", 0.2365, 0.3232, 0.198], ["H", "8f", 0.1819, 0.4174, 0.2008], ["H", "8f", 0.2039, 0.1127, 0.7486], ["F", "8f", 0.0701, 0.4578, 0.6853], ["F", "8f", 0.073, 0.0518, 0.6899], ["F", "8f", 0.1046, 0.2457, 0.9383], ["F", "8f", 0.2503, 0.0216, 0.5381]], "relaxed_in": "r²SCAN+U (U = 1.7 eV on Mn)", "starting_structure": "a calculated one from the Materials Project"}, "ground_state": {"method": "r²SCAN+U", "program": "dft", "energy_above_hull_meV_per_atom": 0, "band_gap_eV": 2.12, "magnetic_order": "ferrimagnetic"}, "notes_on_the_results": {"notes": ["Both edges belong to the spin of the positive moments.", "The valence bands are as high at a point near k = (0.47, 0.05, 0.19), to within 0.01 eV.", "The remaining notes are on the crystal's structure and ground state.", "Its opposed Mn moments are equal, as in an antiferromagnet, and it counts as ferrimagnetic only because no symmetry relates their sites."]}, "run_times": {"this_property": ["HSE06 single point with band energies (36 atoms, 24 k-points, bands at 5 k-points, spin-polarised): 2.7 min on 16 vCPUs (AMD EPYC)."]}}